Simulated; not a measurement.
{"material": "amorphous SiO₂/largely crystalline HfO₂ with an oxide layer of 50% Rb and 50% Zr", "family": "dipole layers between amorphous silica and largely crystalline hafnia", "design": {"dopant": "Rb", "codopant": "Zr", "share": 50}, "added_cations_1e14_per_cm2": {"Rb": 3.63, "Zr": 3.63}, "method": "Learned potentials made this structure. NEP89 quenched the two films, and PET-MAD relaxed them, and then, with every mass set to 25 u, melted the middle of the stack at 5000 K, held it at 3200 K for 4.5 ps, cooled it to 1400 K in 9 ps and then to 100 K, and relaxed it. r²SCAN at 500 eV (PAW, Γ point, dipole correction) then relaxed it for up to 12 steps, towards 0.12 eV/Å. Atoms tagged 0 stayed where the potentials put them, and those tagged 2 moved as one body. The undoped stacks' and crystalline oxides' values were calculated beforehand in the DFT code, with the same PAW files. A threshold shift is the vacuum step of a blank, which is the same stack with a layer of HfO₂, less this stack's.", "check_against_measurements": "This method missed its check: for six elements, differences between mean shifts were 0.32 V off, where 0.25 was allowed and predicting no change gives 0.44. That supports a large change's direction, and not its size. The other quantities are unchecked. No measured shift was compared for Rb. No measured shift was compared for Zr.", "limits": "There is no silicon channel, gate metal or fixed charge, and the layer was put at the interface by hand. The potentials have no explicit long-range electrostatics. PET-MAD's energies favour large dipoles more than r²SCAN's do, so it probably exaggerates differences between layers. The slab's free faces can set its gap. The melt's height is fixed by an assumed volume for each oxide, which the added thickness mostly repeats.", "note": "This is one small glass. Its step scatters from glass to glass by 0.6 to 1.2 V, depending on the layer, so only the mean of many is a prediction. A state's shares are as the DFT code divides it among the atoms, and another division would give other shares.", "zero_of_the_shifts": "The blank only adds HfO₂ to HfO₂, which should shift nothing, yet its vacuum step lies 0.26 ± 0.05 V from that of the stack with no layer, for an unknown cause. So the zero of these shifts is unsure by about that much, and those from the blank were mostly more negative than the measured ones.", "threshold_shift_of_all_cells_V": {"mean": -1.13, "standard_error": 0.084, "cells": 127, "mean_from_the_stack_with_no_layer": -0.869}, "r2SCAN": {"vacuum_step_hafnia_less_silica_eV": -0.088, "slab_gap_eV": 4.386, "highest_filled_state_shares": {"O": 0.94, "Si": 0.0, "Hf": 0.05, "Zr": 0.0, "Rb": 0.01}, "lowest_empty_state_shares": {"O": 0.62, "Si": 0.2, "Hf": 0.03, "Zr": 0.1, "Rb": 0.06}, "threshold_shift_V": -0.646, "largest_force_left_eV_per_angstrom": 0.094, "dopants": {"Rb": {"effective_coordination_number": 6.39, "oxygen_bond_angstrom": 2.982, "share_of_its_oxygens_on_Si": 0.69, "share_of_its_oxygens_on_Hf": 0.27}, "Zr": {"effective_coordination_number": 4.98, "oxygen_bond_angstrom": 2.055, "share_of_its_oxygens_on_Si": 0.31, "share_of_its_oxygens_on_Hf": 0.62}}, "Si_O_Si_bridges": 44, "oxygens_on_one_Si": 9, "O_O_bonds": 0}, "structure_from_the_learned_potentials": {"cell_angstrom": [10.5, 10.5, 29.0], "elements": "O O Si O O O O O O O Si O O O Si Si O O Si Si O O Si Si O O Si O Si Si O Si Si Si Si Si O Si Si O Si O Si O O O O O Si O O O O O O Si O O O O O O O Si O O Si O O O O O O Hf Hf Hf O O O Hf O O O O O Hf O O O Hf Hf Hf O O O Hf O O O O O Hf O O O O O O O Hf O O O O Hf O Hf O O Hf Hf O O O Hf O O O O O Hf O Hf Hf Hf Hf O Hf O O O Hf O Hf O O O O O Zr Rb O Rb Rb Rb O O Zr O O Zr Zr", "tags": "101000101101001011110110100000111000111111111010111100001000001000010111221122212111221111121222212112122121221211111212211122222221111211122221111111111111111111", "positions_angstrom": [[8.322, 8.912, 9.79], [10.096, 2.97, 5.931], [1.063, 9.675, 11.238], [10.276, 7.886, 8.054], [8.275, 9.634, 7.411], [0.673, 5.413, 7.173], [8.502, 5.132, 10.146], [6.567, 9.819, 5.266], [1.095, 6.372, 9.617], [1.088, 10.492, 15.833], [7.968, 6.648, 6.28], [6.317, 6.669, 13.253], [10.433, 0.871, 7.476], [6.603, 4.826, 8.272], [6.316, 7.435, 11.869], [10.237, 1.318, 5.921], [4.605, 3.193, 12.863], [9.545, 2.322, 12.972], [8.544, 1.807, 11.87], [1.984, 5.256, 10.511], [8.426, 7.992, 5.424], [3.213, 2.266, 10.983], [6.144, 3.427, 12.411], [3.906, 7.888, 7.83], [3.223, 6.436, 10.787], [9.047, 0.356, 5.297], [1.273, 0.52, 8.307], [5.052, 3.951, 6.451], [8.095, 9.594, 5.798], [8.754, 8.41, 8.363], [6.188, 4.146, 10.929], [3.634, 7.958, 10.774], [3.032, 2.764, 9.448], [2.573, 0.771, 5.767], [4.541, 2.48, 6.901], [5.128, 10.182, 5.931], [2.479, 8.906, 11.397], [8.478, 0.078, 19.177], [8.771, 9.158, 11.326], [7.617, 8.42, 12.163], [6.902, 5.193, 9.887], [4.95, 8.314, 11.691], [3.033, 3.16, 12.386], [2.785, 4.336, 9.392], [2.388, 4.595, 12.044], [2.347, 10.496, 7.202], [6.928, 2.003, 12.13], [4.578, 6.407, 7.681], [9.599, 3.937, 9.931], [0.467, 4.289, 10.665], [6.449, 6.652, 10.44], [8.881, 2.568, 10.469], [7.896, 7.128, 7.849], [5.435, 1.147, 6.613], [3.135, 2.264, 6.105], [9.962, 4.317, 6.893], [8.651, 0.231, 11.552], [4.354, 2.448, 8.508], [2.32, 7.533, 7.591], [6.473, 6.124, 5.923], [8.878, 5.3, 6.17], [1.109, 0.936, 5.086], [4.062, 8.528, 9.298], [0.96, 6.769, 8.067], [9.624, 3.639, 8.34], [4.681, 8.892, 6.817], [5.628, 5.337, 7.074], [1.802, 1.958, 8.811], [3.78, 10.468, 5.007], [10.29, 8.645, 11.453], [7.986, 3.946, 16.815], [0.993, 10.143, 9.639], [5.852, 5.676, 21.982], [7.107, 2.174, 23.563], [8.615, 4.3, 18.714], [5.64, 2.166, 19.91], [8.575, 5.678, 22.169], [5.852, 2.174, 21.981], [5.815, 0.425, 23.938], [6.268, 4.116, 15.627], [5.813, 7.43, 23.938], [4.433, 5.412, 18.309], [1.689, 0.591, 19.432], [2.056, 7.272, 19.89], [0.56, 3.926, 23.93], [9.691, 7.426, 22.456], [10.38, 2.797, 15.421], [9.721, 0.411, 20.157], [7.858, 9.058, 19.492], [2.456, 0.419, 17.258], [8.846, 2.061, 16.382], [7.109, 9.172, 23.563], [2.541, 9.169, 18.116], [3.327, 2.177, 22.178], [5.855, 9.171, 21.98], [9.689, 3.926, 22.455], [0.561, 0.425, 23.931], [5.042, 7.477, 20.255], [8.577, 9.175, 22.17], [4.524, 3.855, 20.378], [7.438, 6.108, 18.981], [4.439, 7.429, 22.468], [3.953, 0.401, 15.94], [8.256, 7.424, 23.986], [3.001, 3.926, 23.99], [5.538, 9.503, 17.903], [5.813, 3.928, 23.939], [1.916, 4.102, 19.397], [8.254, 3.926, 23.982], [1.852, 9.175, 23.563], [9.917, 3.991, 20.333], [0.559, 7.426, 23.931], [1.902, 2.366, 17.63], [9.964, 7.432, 20.343], [5.651, 5.55, 19.803], [9.32, 8.039, 14.6], [0.759, 2.36, 19.491], [0.603, 5.67, 21.974], [7.127, 0.869, 19.567], [1.853, 5.674, 23.562], [7.108, 5.676, 23.563], [4.351, 3.932, 16.098], [4.66, 0.363, 20.389], [6.796, 1.942, 15.889], [9.69, 0.427, 22.458], [3.324, 9.178, 22.178], [3.0, 0.426, 23.993], [3.325, 5.678, 22.176], [0.6, 2.174, 21.976], [8.256, 0.424, 23.985], [4.441, 0.427, 22.469], [10.416, 8.793, 18.055], [8.856, 7.482, 18.564], [1.189, 9.056, 19.618], [5.79, 9.294, 19.824], [4.441, 3.928, 22.466], [4.634, 2.065, 18.187], [3.516, 3.656, 17.886], [6.541, 6.061, 15.828], [0.602, 9.171, 21.976], [8.573, 2.175, 22.169], [1.854, 2.175, 23.562], [2.999, 7.426, 23.991], [0.856, 5.76, 19.928], [6.238, 9.274, 15.018], [8.174, 8.13, 16.807], [9.176, 0.47, 15.019], [6.939, 3.73, 19.628], [0.974, 0.232, 12.423], [0.493, 1.402, 14.116], [3.963, 7.396, 16.563], [10.04, 5.78, 18.306], [10.214, 5.032, 13.529], [6.788, 0.975, 9.215], [4.138, 0.127, 13.123], [8.651, 0.254, 17.542], [9.67, 2.554, 18.242], [9.735, 9.355, 16.055], [2.186, 2.41, 13.52], [6.855, 4.045, 13.711], [5.834, 0.181, 16.353], [7.324, 7.602, 14.855]]}, "structure_after_r2SCAN": {"cell_angstrom": [10.5, 10.5, 29.0], "elements": "O O Si O O O O O O O Si O O O Si Si O O Si Si O O Si Si O O Si O Si Si O Si Si Si Si Si O Si Si O Si O Si O O O O O Si O O O O O O Si O O O O O O O Si O O Si O O O O O O Hf Hf Hf O O O Hf O O O O O Hf O O O Hf Hf Hf O O O Hf O O O O O Hf O O O O O O O Hf O O O O Hf O Hf O O Hf Hf O O O Hf O O O O O Hf O Hf Hf Hf Hf O Hf O O O Hf O Hf O O O O O Zr Rb O Rb Rb Rb O O Zr O O Zr Zr", "tags": "101000101101001011110110100000111000111111111010111100001000001000010111221122212111221111121222212112122121221211111212211122222221111211122221111111111111111111", "positions_angstrom": [[8.35, 8.923, 9.792], [10.096, 2.97, 5.931], [1.11, 9.658, 11.2], [10.276, 7.886, 8.054], [8.275, 9.634, 7.411], [0.673, 5.413, 7.173], [8.537, 5.122, 10.138], [6.567, 9.819, 5.266], [1.104, 6.369, 9.615], [1.287, 10.489, 15.695], [7.968, 6.648, 6.28], [6.346, 6.629, 13.228], [10.433, 0.871, 7.476], [6.603, 4.826, 8.272], [6.351, 7.404, 11.856], [10.237, 1.318, 5.921], [4.7, 3.228, 12.837], [9.624, 2.311, 12.962], [8.611, 1.79, 11.879], [2.012, 5.249, 10.486], [8.426, 7.992, 5.424], [3.291, 2.279, 10.97], [6.236, 3.423, 12.371], [3.906, 7.888, 7.83], [3.257, 6.429, 10.741], [9.047, 0.356, 5.297], [1.273, 0.52, 8.307], [5.052, 3.951, 6.451], [8.095, 9.594, 5.798], [8.754, 8.41, 8.363], [6.237, 4.11, 10.878], [3.676, 7.948, 10.758], [3.042, 2.761, 9.446], [2.573, 0.771, 5.767], [4.541, 2.48, 6.901], [5.128, 10.182, 5.931], [2.518, 8.884, 11.386], [8.731, 0.027, 19.066], [8.816, 9.142, 11.328], [7.672, 8.37, 12.149], [6.938, 5.184, 9.871], [4.992, 8.295, 11.671], [3.131, 3.178, 12.367], [2.789, 4.331, 9.356], [2.451, 4.594, 12.011], [2.347, 10.496, 7.202], [6.985, 1.978, 12.105], [4.578, 6.407, 7.681], [9.631, 3.923, 9.935], [0.507, 4.275, 10.652], [6.483, 6.643, 10.414], [8.941, 2.544, 10.469], [7.896, 7.128, 7.849], [5.435, 1.147, 6.613], [3.135, 2.264, 6.105], [9.962, 4.317, 6.893], [8.69, 0.209, 11.568], [4.354, 2.448, 8.508], [2.32, 7.533, 7.591], [6.473, 6.124, 5.923], [8.878, 5.3, 6.17], [1.109, 0.936, 5.086], [4.087, 8.537, 9.288], [0.96, 6.769, 8.067], [9.624, 3.639, 8.34], [4.681, 8.892, 6.817], [5.628, 5.337, 7.074], [1.803, 1.947, 8.837], [3.78, 10.468, 5.007], [10.337, 8.642, 11.447], [8.206, 3.908, 16.724], [1.015, 10.095, 9.601], [6.147, 5.648, 21.842], [7.402, 2.146, 23.423], [8.872, 4.273, 18.605], [5.91, 2.129, 19.776], [8.87, 5.651, 22.028], [6.147, 2.147, 21.841], [6.11, 0.398, 23.798], [6.474, 4.084, 15.554], [6.108, 7.403, 23.797], [4.711, 5.397, 18.176], [1.938, 0.56, 19.299], [2.321, 7.247, 19.73], [0.855, 3.899, 23.79], [9.986, 7.399, 22.316], [10.568, 2.772, 15.366], [9.99, 0.347, 20.022], [8.112, 9.01, 19.368], [2.667, 0.402, 17.133], [9.034, 2.022, 16.314], [7.404, 9.145, 23.423], [2.765, 9.147, 17.956], [3.622, 2.15, 22.037], [6.15, 9.144, 21.84], [9.984, 3.899, 22.315], [0.856, 0.398, 23.79], [5.305, 7.447, 20.128], [8.872, 9.148, 22.029], [4.776, 3.812, 20.212], [7.712, 6.081, 18.882], [4.734, 7.402, 22.328], [4.152, 0.365, 15.81], [8.551, 7.397, 23.846], [3.296, 3.899, 23.85], [5.784, 9.477, 17.777], [6.108, 3.901, 23.798], [2.178, 4.08, 19.301], [8.549, 3.899, 23.842], [2.146, 9.148, 23.423], [10.19, 3.973, 20.2], [0.854, 7.399, 23.79], [2.155, 2.358, 17.53], [10.247, 7.426, 20.187], [5.918, 5.526, 19.668], [9.511, 7.995, 14.47], [1.017, 2.337, 19.371], [0.898, 5.643, 21.834], [7.397, 0.834, 19.454], [2.148, 5.647, 23.422], [7.403, 5.649, 23.423], [4.571, 3.9, 16.015], [4.931, 0.333, 20.251], [7.0, 1.913, 15.781], [9.985, 0.4, 22.317], [3.619, 9.151, 22.037], [3.295, 0.4, 23.852], [3.62, 5.65, 22.036], [0.894, 2.147, 21.835], [8.551, 0.398, 23.845], [4.736, 0.4, 22.328], [10.661, 8.746, 17.888], [9.113, 7.442, 18.426], [1.428, 9.02, 19.479], [6.045, 9.258, 19.694], [4.736, 3.901, 22.326], [4.915, 2.017, 18.042], [3.787, 3.624, 17.834], [6.785, 6.02, 15.755], [0.896, 9.144, 21.835], [8.868, 2.148, 22.029], [2.148, 2.148, 23.422], [3.294, 7.399, 23.85], [1.121, 5.742, 19.786], [6.425, 9.243, 14.896], [8.378, 8.112, 16.686], [9.353, 0.435, 14.928], [7.198, 3.702, 19.505], [1.057, 0.272, 12.323], [0.633, 1.383, 14.061], [4.188, 7.356, 16.434], [10.298, 5.748, 18.16], [10.403, 5.023, 13.64], [6.834, 1.028, 9.218], [4.26, 0.143, 13.05], [8.902, 0.209, 17.438], [9.903, 2.514, 18.142], [9.943, 9.314, 15.934], [2.32, 2.412, 13.505], [7.015, 4.049, 13.623], [6.027, 0.155, 16.229], [7.511, 7.57, 14.764]]}, "run_times": ["melt and quench of 2 cells with the learned potential PET-MAD, 64 runs (162 atoms): 2,123 to 4,220 s each on 4 vCPUs (AMD EPYC, Intel Xeon).", "r²SCAN relaxation, 127 runs (162 atoms): 100 to 1,238 s each on 16 vCPUs (AMD EPYC, Intel Xeon).", "HSE06 single point, 4 runs (162 atoms): 411 to 592 s each on 16 vCPUs (AMD EPYC)."]}